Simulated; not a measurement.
{"reaction": "GaH2(NMe2) → GaH + HNMe2", "what": "Reductive elimination of H–NMe2 from (dimethylamido)dihydridogallium, in the gas", "ligands": {"NMe2": "dimethylamido"}, "about": "Each species is calculated as one uncharged molecule in vacuum, in its lowest form found, whatever its form in a real solid, liquid or vapour. Molecules are chosen to fill series, and some have never been made.", "series": ["Reductive elimination of H–NMe2 from MH2(NMe2), in the gas", "Reductive elimination of H–X from GaH2X, in the gas"], "method": {"program": "The DFT code, in Gaussian basis sets, with all electrons and scalar relativity (X2C).", "structures": "Shapes, conformers and spins were searched with the learned potential OrbMol-v2. The lowest few of each spin were then relaxed in PBE0-D3(BJ), which also gave the harmonic vibrations. That used x2c-TZVPPall on C and H, and the energies' basis on other atoms.", "energies": "Single points on those structures, each with a search for lower electronic states, in x2c-TZVPPall (quadruple zeta from K on) with added diffuse functions, and with no counterpoise correction. Open shells are unrestricted, and so is a singlet where that lowers it. Each species has the spin that is lowest in ωB97M-V, which is the main method. ωB97M(2) is a double hybrid.", "CCSD(T)": "On restricted Hartree–Fock orbitals, in x2c-TZVPPall, plus MP2's change on going to x2c-QZVPPall with added diffuse functions. Hf to Hg instead have cc-pwCVTZ-PP and cc-pwCVQZ-PP, with core potentials. The valence is correlated, with any shells just under it, and the rest is frozen. It isn't extrapolated to a complete basis.", "thermal_terms": "An ideal gas at 1 bar, of rigid rotors with PBE0-D3(BJ)'s unscaled harmonic vibrations. The entropy of modes under about 100 cm⁻¹ is damped by Grimme's formula. Only one conformer counts, so entropies and free energies of floppy molecules are rough. All the methods share these terms, and the spin–orbit shift.", "charges_and_bond_orders": "Intrinsic charges and spin populations come from the DFT code's own form of intrinsic atomic orbitals, and bond orders are Wiberg–Mayer indices in similar orbitals.", "spin_orbit_coupling": "Only degenerate radicals' first-order lowering is counted, from their PBE0 orbitals, or for a free atom from the DFT code's built-in PBE atom."}, "check_against_measurements": "This reaction counts as unchecked, as the check had too few cases like it. On 16 measured enthalpies of reductive elimination (of H2, CH4, SiH4 or a halogen, mostly from groups 13 and 14), ωB97M-V is off by a mean of 11 kJ/mol (3.7%), and passes the marks that were set beforehand.", "check_of_the_search": "Of 139 random reactions that were searched again, with 2.5 times the effort and other random starts, 0 of 263 species and 2 of 32 saddles came out over 4 kJ/mol lower. The largest fall in a barrier was 41 kJ/mol (13%). The reaction enthalpies moved by a mean of 0.1 kJ/mol (0.04%). That leaves out 1 whose repeat hadn't ended.", "products_less_reactants": {"enthalpy_at_298_K_kJ_per_mol": {"ωB97M-V": 110.3, "PBE0-D3(BJ)": 118.5, "r²SCAN-D4": 136.3, "ωB97M(2)": 122.3, "CCSD(T)": 116.8}, "agreement": "The 5 values agree on its sign. They span 26 kJ/mol, or 24% of ωB97M-V's.", "its_parts_kJ_per_mol": {"ωB97M-V electronic energy": 106.0, "spin–orbit shift": 0.0, "PBE0-D3(BJ) zero-point energy": 1.0, "heating to 298 K": 3.2}, "PBE0-D3(BJ)_entropy_at_298_K_J_per_mol_K": 148, "ωB97M-V_Gibbs_energy_at_1_bar_kJ_per_mol": {"298 K": 66, "500 K": 37, "700 K": 9}, "D3(BJ)_dispersion's_part_of_PBE0's_value_kJ_per_mol": 6.5}, "barrier": {"path": "One step, in the reactant's spin, in which a hydrogen moves from the centre to the ligand, which leaves. No other mechanism was searched, and one may be faster.", "search": "It's the lowest found in 16 tries with the learned potential OrbMol-v2, refined in PBE0-D3(BJ). It was followed downhill to both sides in PBE0-D3(BJ) too.", "check_against_measurements": "This reaction counts as unchecked, as the check had too few cases like it. A check on 9 measured activation energies (of β-hydride elimination from alkyls of B, Al and Ga, and of the decay of SiH4, Si2H6 and GeH4) missed its marks, as only 5 gave a saddle in PBE0. With ωB97M-V added for such saddles, 9 of the same cases give one, and ωB97M-V is off by a mean of 10 kJ/mol (6.3%), and most on Si2H6, whose saddle lies under its products. Its changes between like molecules are 83% off, and too few are clear for a verdict.", "from_the_separate_reactants_to_the_saddle_without_tunnelling": {"enthalpy_at_298_K_kJ_per_mol": {"ωB97M-V": 253.2, "PBE0-D3(BJ)": 237.7, "r²SCAN-D4": 228.2, "ωB97M(2)": 254.6, "CCSD(T)": 241.5}, "agreement": "The 5 values agree on its sign. They span 26 kJ/mol, or 10% of ωB97M-V's.", "its_parts_kJ_per_mol": {"ωB97M-V electronic energy": 260.6, "spin–orbit shift": 0.0, "PBE0-D3(BJ) zero-point energy": -7.3, "heating to 298 K": -0.1}, "PBE0-D3(BJ)_entropy_at_298_K_J_per_mol_K": 14, "ωB97M-V_Gibbs_energy_at_1_bar_kJ_per_mol": {"298 K": 249, "500 K": 247, "700 K": 245}, "D3(BJ)_dispersion's_part_of_PBE0's_value_kJ_per_mol": -0.4}, "saddle_in_PBE0-D3(BJ)": {"imaginary_wavenumber_cm⁻¹": 1374, "breaking": [{"bond": "Ga–H", "length_Å": 1.631, "order": 0.66}, {"bond": "Ga–N", "length_Å": 2.011, "order": 0.89}], "forming": [{"bond": "N–H", "length_Å": 1.548, "order": 0.28}], "moving_hydrogen's_intrinsic_charge_e": 0.07, "centre's_intrinsic_charge_e": 0.26, "atoms_Å": "Ga 0.000 0.000 0.000; H 0.625 -0.653 -1.303; H 0.011 -0.289 1.605; C 1.510 1.252 2.281; N 1.477 0.144 1.357; C 2.678 -0.656 1.397; H 0.533 1.746 2.294; H 2.256 1.996 1.978; H 1.756 0.928 3.300; H 2.600 -1.497 0.708; H 3.553 -0.056 1.107; H 2.872 -1.049 2.402"}}, "rates": {"method": "Transition-state theory for this one path, with no tunnelling or recrossing. It's capped where the step or its reverse would outrun the collisions of hard spheres 5 Å across. It's the forward rate alone, in the high-pressure limit, so a small molecule at a reactor's pressure can be far slower, and a surface far faster. The rates aren't checked against measurements, and an error of 10 kJ/mol changes one 8-fold at 300 °C. The methods share their entropies, whose error can be tenfold too, and isn't in the spread.", "200 °C": {"log10_of_the_rate_per_s": {"ωB97M-V": -14.3, "PBE0-D3(BJ)": -12.6, "r²SCAN-D4": -11.5, "ωB97M(2)": -14.4, "CCSD(T)": -13.0}, "spread_across_methods_in_powers_of_ten": 2.9, "in_ωB97M-V": {"set_by": "the saddle", "ΔH_kJ_per_mol": 252, "log10_of_the_prefactor_of_exp(−ΔH/RT)_per_s": 13.6}}, "300 °C": {"log10_of_the_rate_per_s": {"ωB97M-V": -9.3, "PBE0-D3(BJ)": -7.9, "r²SCAN-D4": -7.1, "ωB97M(2)": -9.5, "CCSD(T)": -8.3}, "spread_across_methods_in_powers_of_ten": 2.4, "in_ωB97M-V": {"set_by": "the saddle", "ΔH_kJ_per_mol": 252, "log10_of_the_prefactor_of_exp(−ΔH/RT)_per_s": 13.6}}, "400 °C": {"log10_of_the_rate_per_s": {"ωB97M-V": -5.9, "PBE0-D3(BJ)": -4.7, "r²SCAN-D4": -3.9, "ωB97M(2)": -6.0, "CCSD(T)": -5.0}, "spread_across_methods_in_powers_of_ten": 2.0, "in_ωB97M-V": {"set_by": "the saddle", "ΔH_kJ_per_mol": 251, "log10_of_the_prefactor_of_exp(−ΔH/RT)_per_s": 13.6}}}, "species": [{"species": "GaH2(NMe2)", "name": "(dimethylamido)dihydridogallium", "formula": "C2H8GaN", "spin": "singlet", "starts_relaxed": {"by the learned potential": 24, "by DFT, until clearly higher": 1}, "in_PBE0-D3(BJ)": {"bonds_to_the_centre": [{"ligand": "H", "count": 2, "distances_Å": {"Ga–H": 1.546}, "bond_order": 0.94, "relaxed_force_constant_N_per_m": 233, "ligand's_intrinsic_charge_e": -0.15}, {"ligand": "NMe2", "count": 1, "distances_Å": {"Ga–N": 1.81}, "bond_order": 1.08, "relaxed_force_constant_N_per_m": 375, "ligand's_intrinsic_charge_e": -0.27}], "angles_degrees": {"H–Ga–H": [128], "H–Ga–N": [116]}, "centre's_charge_e": {"intrinsic": 0.57, "Bader": 1.29}, "dipole_moment_D": 0.69, "highest_filled_level_eV": -6.34, "orbital_gap_eV": 5.43, "zero_point_energy_kJ_per_mol": 251.4, "entropy_at_298_K_J_per_mol_K": 323, "strongest_harmonic_infrared_bands_[cm⁻¹,km/mol]": [[728, 130], [1026, 75], [2010, 287], [2980, 209], [3012, 96]], "atoms_Å": "Ga 0.000 0.000 0.000; H 0.446 -0.295 -1.451; H -1.437 0.140 0.553; C 1.104 0.490 2.603; N 1.331 0.209 1.209; C 2.729 0.117 0.876; H 0.036 0.555 2.815; H 1.566 1.442 2.902; H 1.530 -0.291 3.247; H 2.858 -0.095 -0.186; H 3.259 1.052 1.102; H 3.227 -0.682 1.443"}}, {"species": "GaH", "name": "gallium monohydride", "formula": "HGa", "spin": "singlet", "spins_tried": ["singlet", "triplet"], "starts_relaxed": {"by the learned potential": 14, "by DFT, until clearly higher": 2}, "in_PBE0-D3(BJ)": {"bonds_to_the_centre": [{"ligand": "H", "count": 1, "distances_Å": {"Ga–H": 1.674}, "bond_order": 0.96, "relaxed_force_constant_N_per_m": 145, "ligand's_intrinsic_charge_e": -0.2}], "centre's_charge_e": {"intrinsic": 0.2, "Bader": 0.51}, "dipole_moment_D": 0.47, "highest_filled_level_eV": -5.97, "orbital_gap_eV": 4.27, "zero_point_energy_kJ_per_mol": 9.4, "entropy_at_298_K_J_per_mol_K": 200, "strongest_harmonic_infrared_bands_[cm⁻¹,km/mol]": [[1572, 852]], "atoms_Å": "Ga 0.000 0.000 0.000; H -1.279 0.527 0.943"}}, {"species": "HNMe2", "name": "dimethylamine", "formula": "C2H7N", "smiles": "CNC", "spin": "singlet"}], "run_times": ["search over shapes, conformers and spins, with the learned potential OrbMol-v2, 3 runs (2 to 12 atoms): 13 to 53 s each on 4 vCPUs (AMD EPYC).", "PBE0-D3(BJ) relaxations and vibrations, in the DFT code, 3 runs (2 to 12 atoms): 17 to 121 s each on 4 vCPUs (AMD EPYC).", "single points in four functionals, with PBE0's charges and bond orders, in the DFT code, 4 runs (2 to 12 atoms): 22 to 127 s each on 4 vCPUs (AMD EPYC).", "CCSD(T) in a triple-zeta basis, and MP2 in a quadruple-zeta one, in the DFT code, 2 runs (12 atoms): 33 to 34 s each on 16 vCPUs (AMD EPYC).", "CCSD(T) in a triple-zeta basis, and MP2 in a quadruple-zeta one, in the DFT code (2 atoms): 5 s on 4 vCPUs (AMD EPYC).", "CCSD(T) in a triple-zeta basis, and MP2 in a quadruple-zeta one, in the DFT code (10 atoms): 11 s on 8 vCPUs (AMD EPYC).", "search for the saddle point, with the learned potential OrbMol-v2 (12 atoms): 89 s on 4 vCPUs (AMD EPYC).", "PBE0-D3(BJ) saddle search and vibrations, in the DFT code (12 atoms): 203 s on 4 vCPUs (AMD EPYC)."]}